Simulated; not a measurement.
{"formula": "Na3Sc3ZrSe8", "space_group": "R-3m", "property": "relaxed structure and formation energy", "method": {"name": "r²SCAN", "program": "dft", "known_error": "On compounds other than oxides and halides in our tests, it missed measured formation enthalpies by 0.06 eV per atom and volumes by 1.6% on average. Its competing phases and elements may have used any of our builds. Put on one zero, their energies agreed within 0.13 meV per atom in nine of ten, but about one magnetic run in fifty ended in another state."}, "notes": ["A learned potential took the relaxation's first steps, and DFT finished it. No distortion of lower symmetry was looked for, except any that an order of spins or orbitals brings, so the crystal may be unstable against one.", "The hull is built from a list of measured and predicted phases of these elements, in the same method. Most of those were relaxed by a learned potential and then loosely by DFT, which in a few left the potential's cell as it was.", "In our tests the cohesive energies of 22 transition metals missed by 0.4 eV per atom on average, and a compound carries its elements' errors in proportion.", "A label such as Se1 counts that element's sites, in the structure's order.", "Our list of phases has no other structure of this formula, so none was compared.", "The gap in r²SCAN is typically 20 to 30% too narrow, by our tests."], "structure": {"cell": {"a": 7.792, "c": 20.87}, "sites": [["Na", "9d", 0.5, 0, 0.5], ["Sc", "9e", 0.5, 0, 0], ["Zr", "3a", 0, 0, 0], ["Se", "6c", 0, 0, 0.2603], ["Se", "18h", 0.1669, 0.8331, 0.5938]], "relaxed_in": "r²SCAN", "before_relaxation": {"source": "a calculated one from the Alexandria database", "space_group": "R-3m", "cell": {"a": 7.809, "c": 21.174}, "sites": [["Na", "9d", 0.5, 0, 0.5], ["Sc", "9e", 0.5, 0, 0], ["Zr", "3a", 0, 0, 0], ["Se", "6c", 0, 0, 0.2607], ["Se", "18h", 0.1666, 0.8334, 0.5942]]}}, "values": {"formation_energy_eV_per_atom": -1.79, "energy_above_hull_meV_per_atom": 0, "cohesive_energy_eV_per_atom": 4.54, "band_gap_eV": 1.35, "gap_is_direct": true, "least_direct_gap_eV": 1.35, "density_g_per_cm3": 4.21, "volume_Å3_per_atom": 24.39, "magnetic_order": "none", "dimensions_of_bonding": 3, "is_polar": false, "nearest_neighbours_Å": {"Zr–Se": 2.71, "Sc–Se": 2.72, "Na–Se": 2.98}, "neighbours": {"Na": "6 Se at 2.98 Å [NaSe₆ octahedron, angles 81 to 99°]", "Sc": "6 Se at 2.72 Å [ScSe₆ octahedron]", "Zr": "6 Se at 2.71 Å [ZrSe₆ octahedron]", "Se1": "3 Sc at 2.72 Å and 3 Na at 2.98 Å", "Se2": "1 Zr at 2.71 Å, 2 Sc at 2.72 Å and 2 Na at 2.98 Å"}, "shortest_distances_of_other_pairs_Å": {"Na–Na": 3.9, "Sc–Sc": 3.9, "Sc–Zr": 3.9}, "lowest_mixture_of_other_formulas": [{"formula": "NaScSe2", "space_group": "R-3m", "share_of_atoms": 0.8, "formation_energy_eV_per_atom": -1.843, "structure_is_by_analogy": true}, {"formula": "ZrSe2", "space_group": "P-3m1", "share_of_atoms": 0.2, "formation_energy_eV_per_atom": -1.577, "structure_is_from": "the Materials Project"}], "energy_above_that_mixture_meV_per_atom": -1}, "notes_on_the_results": {"notes": ["Through its 6 Se, Na shares edges with 4 Na, 4 Sc and 2 Zr, and corners with 6 Sc. Through its 6 Se, Sc shares edges with 4 Na, 4 Sc and 2 Zr, and corners with 6 Na. Through its 6 Se, Zr shares edges with 6 Na and 6 Sc.", "The formation energy is relative to bcc Na, hcp Sc (ferromagnetic in r²SCAN, unlike the real metal; the moments lower that metal by about 40 meV per Sc atom), ω-Zr (lower in r²SCAN than its usual form) and trigonal Se.", "The relaxed crystal is itself among the listed phases, one from Alexandria.", "No moments survive from a start with parallel spins.", "The band gap is direct, at Γ."]}, "run_times": {"relaxation_and_ground_state": ["The learned potential PET-MAD, first guess at the structure, which DFT may not use (15 atoms): 15 s on 4 vCPUs (AMD EPYC).", "r²SCAN single point, 2 runs (15 atoms): 8 s (3×3×3 k-mesh, spin-polarised) and 13 s (5×5×5 k-mesh) on 4 vCPUs.", "r²SCAN relaxation (15 atoms, 3×3×3 k-mesh, 5 steps): 18 s on 4 vCPUs (Intel Xeon).", "r²SCAN single point with band energies, 2 runs (15 atoms, 3×3×3 k-mesh): 12 s (bands at 10 k-points) and 23 s (bands at 38 k-points) on 4 vCPUs (Intel Xeon).", "Together these used 5.9 vCPU-minutes."]}}